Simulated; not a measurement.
{"formula": "La2MgGe2", "space_group": "P4/mbm", "property": "Bader charges", "method": {"name": "r²SCAN, with Bader's analysis of the density", "program": "our DFT code", "known_error": "In our tests on over 100 crystals, our DFT code's and VASP's mean charges of an element differed by 0.01 e in the median, and by about 0.3 e at most, in perchlorates, where our DFT code's match a calculation with all the electrons."}, "notes": ["A Bader charge is not an oxidation state: in a salt it's usually smaller, and in an alloy it also counts how the atoms share the space.", "Our own script averages the atoms' charges, and gives any maximum of the density on a bond between two like atoms of a non-metal or metalloid to those atoms.", "Electrons between the atoms, as in an electride, count as an atom's unless the density has a maximum there."], "structure": {"cell": {"a": 7.616, "c": 4.508}, "sites": [["La", "4g", 0.1791, 0.6791, 0], ["Mg", "2b", 0, 0, 0.5], ["Ge", "4h", 0.3819, 0.8819, 0.5]], "relaxed_in": "r²SCAN", "starting_structure": "a calculated one from the Alexandria database"}, "values": {"mean_charges_e": {"La": 1.3, "Mg": 0.81, "Ge": -1.71}, "mean_basin_volumes_Å3": {"La": 25.1, "Mg": 16.1, "Ge": 32.3}}, "ground_state": {"method": "r²SCAN", "program": "our DFT code", "energy_above_hull_meV_per_atom": 0, "magnetic_order": "none"}, "run_times": {"this_property": ["Our DFT code, r²SCAN single point with Bader charges (10 atoms, 350 k-points): 35 s on 4 vCPUs (AMD EPYC)."]}}